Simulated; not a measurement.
{"material": "amorphous SiO₂/largely crystalline HfO₂ with an oxide layer of Ca", "family": "dipole layers between amorphous silica and largely crystalline hafnia", "design": {"dopant": "Ca", "codopant": null, "share": 50}, "added_cations_1e14_per_cm2": {"Ca": 7.26}, "method": "Learned potentials made this structure. NEP89 quenched the two films, and PET-MAD relaxed them, and then, with every mass set to 25 u, melted the middle of the stack at 5000 K, held it at 3200 K for 4.5 ps, cooled it to 1400 K in 9 ps and then to 100 K, and relaxed it. r²SCAN at 500 eV (PAW, Γ point, dipole correction) then relaxed it for up to 12 steps, towards 0.12 eV/Å. Atoms tagged 0 stayed where the potentials put them, and those tagged 2 moved as one body. The undoped stacks' and crystalline oxides' values were calculated beforehand in the DFT code, with the same PAW files. A threshold shift is the vacuum step of a blank, which is the same stack with a layer of HfO₂, less this stack's.", "check_against_measurements": "This method missed its check: for six elements, differences between mean shifts were 0.32 V off, where 0.25 was allowed and predicting no change gives 0.44. That supports a large change's direction, and not its size. The other quantities are unchecked. No measured shift was compared for Ca.", "limits": "There is no silicon channel, gate metal or fixed charge, and the layer was put at the interface by hand. The potentials have no explicit long-range electrostatics. PET-MAD's energies favour large dipoles more than r²SCAN's do, so it probably exaggerates differences between layers. The slab's free faces can set its gap. The melt's height is fixed by an assumed volume for each oxide, which the added thickness mostly repeats.", "note": "This is one small glass. Its step scatters from glass to glass by 0.6 to 1.2 V, depending on the layer, so only the mean of many is a prediction. A state's shares are as the DFT code divides it among the atoms, and another division would give other shares.", "zero_of_the_shifts": "The blank only adds HfO₂ to HfO₂, which should shift nothing, yet its vacuum step lies 0.26 ± 0.05 V from that of the stack with no layer, for an unknown cause. So the zero of these shifts is unsure by about that much, and those from the blank were mostly more negative than the measured ones.", "threshold_shift_of_all_cells_V": {"mean": -0.842, "standard_error": 0.079, "cells": 128, "mean_from_the_stack_with_no_layer": -0.578}, "r2SCAN": {"vacuum_step_hafnia_less_silica_eV": -0.403, "slab_gap_eV": 4.458, "highest_filled_state_shares": {"O": 0.95, "Si": 0.0, "Hf": 0.05, "Ca": 0.0}, "lowest_empty_state_shares": {"O": 0.62, "Si": 0.08, "Hf": 0.14, "Ca": 0.15}, "threshold_shift_V": -1.22, "largest_force_left_eV_per_angstrom": 0.093, "dopants": {"Ca": {"effective_coordination_number": 4.82, "oxygen_bond_angstrom": 2.323, "share_of_its_oxygens_on_Si": 0.52, "share_of_its_oxygens_on_Hf": 0.74}}, "Si_O_Si_bridges": 41, "oxygens_on_one_Si": 14, "O_O_bonds": 0}, "structure_from_the_learned_potentials": {"cell_angstrom": [10.5, 10.5, 28.0], "elements": "O Si O Si O O O Si Si Si Si O O O O O O O Si O O O O O O O O Si Si O O O Si Si Si Si O O O O O Si O Si Si O O Si O O O Si Si Si O O Si O O O O O O O O O O Si Si O O Si O O O O Hf O Hf O Hf O O O O O O O Hf O O O O Hf O Hf Hf Hf Hf Hf O O O O O O O O Hf Hf O O O O O O O O Hf Hf O O Hf O Hf O O Hf O Hf O Hf O O Hf O Hf O Hf Hf O Hf O O Ca O Ca Ca O Ca Ca O O O O Ca Ca Ca O O", "tags": "1110001101110111100011001101110100101100111100011110000000010000010000011221121111111212211212212211222212111121112221121222222221121121221211221111111111111111", "positions_angstrom": [[10.488, 7.276, 14.028], [3.922, 3.74, 12.827], [8.567, 1.287, 10.044], [8.991, 2.382, 6.324], [5.299, 9.043, 7.223], [9.316, 6.219, 5.238], [3.146, 9.312, 15.533], [1.045, 9.031, 10.928], [4.609, 7.704, 7.806], [1.344, 3.602, 11.158], [5.086, 1.938, 10.856], [1.834, 10.354, 10.327], [9.418, 9.768, 7.585], [4.459, 6.918, 15.084], [6.863, 5.645, 9.572], [0.436, 4.824, 11.843], [4.241, 5.238, 9.596], [3.86, 3.095, 8.111], [1.38, 1.75, 6.683], [6.755, 5.609, 5.23], [0.354, 2.331, 10.987], [4.861, 7.689, 9.389], [10.026, 8.776, 5.237], [5.055, 3.831, 5.971], [6.172, 2.395, 9.712], [0.138, 9.3, 12.241], [8.08, 2.36, 7.678], [5.445, 6.248, 10.084], [9.292, 5.005, 11.529], [8.609, 3.553, 11.386], [10.437, 7.407, 7.435], [3.495, 1.866, 10.384], [5.292, 5.45, 5.904], [2.692, 6.386, 6.255], [2.651, 0.893, 9.396], [8.342, 5.941, 8.863], [5.494, 6.831, 11.567], [9.426, 5.577, 9.984], [0.071, 2.704, 6.596], [8.96, 0.892, 5.619], [1.952, 4.116, 9.74], [4.562, 8.51, 15.242], [2.436, 3.291, 12.317], [9.935, 8.781, 13.645], [9.948, 10.167, 6.087], [8.339, 5.241, 7.423], [8.464, 3.611, 5.405], [7.402, 1.621, 8.966], [8.326, 8.732, 13.519], [5.203, 9.139, 13.873], [5.074, 3.249, 11.828], [4.161, 2.634, 6.589], [5.199, 0.071, 7.738], [8.218, 5.172, 5.804], [0.951, 0.298, 6.084], [2.693, 2.35, 5.917], [10.4, 7.28, 5.804], [2.547, 5.174, 7.348], [3.906, 0.121, 8.716], [10.489, 8.59, 9.76], [8.208, 7.57, 8.704], [5.4, 6.366, 7.271], [3.919, 6.022, 5.22], [6.625, 0.3, 8.445], [1.715, 1.569, 8.246], [2.231, 8.03, 11.376], [4.995, 1.237, 6.612], [9.597, 8.398, 8.435], [3.162, 4.442, 8.676], [3.12, 7.67, 7.149], [1.366, 6.71, 5.403], [9.25, 2.055, 11.322], [2.784, 2.811, 19.012], [1.838, 9.78, 22.775], [1.839, 6.282, 22.78], [8.59, 5.838, 12.7], [4.104, 4.425, 18.551], [1.836, 2.779, 22.776], [6.708, 10.289, 17.11], [5.5, 6.139, 18.984], [4.177, 1.166, 18.69], [3.117, 3.656, 16.74], [10.357, 2.698, 19.067], [0.579, 4.298, 17.309], [4.307, 3.171, 14.315], [4.243, 4.532, 20.766], [10.424, 1.036, 17.022], [9.492, 4.537, 20.765], [2.989, 8.03, 22.351], [7.896, 4.271, 17.647], [8.248, 6.522, 18.862], [9.496, 8.03, 20.766], [0.36, 6.274, 19.116], [2.985, 1.03, 22.348], [6.764, 1.032, 20.962], [1.283, 6.223, 17.008], [0.403, 9.78, 21.246], [5.654, 6.281, 21.25], [6.926, 5.979, 17.432], [9.679, 7.982, 18.547], [9.489, 1.036, 20.763], [1.518, 4.532, 20.961], [9.529, 9.784, 22.714], [9.527, 2.784, 22.716], [7.338, 6.182, 15.408], [9.531, 6.282, 22.722], [9.679, 6.383, 16.769], [5.355, 4.735, 16.805], [1.348, 10.054, 16.331], [9.569, 4.692, 18.629], [6.768, 4.533, 20.96], [9.426, 3.882, 14.854], [0.013, 9.813, 14.789], [5.371, 9.979, 19.019], [4.239, 1.031, 20.766], [7.09, 6.281, 22.779], [4.28, 9.782, 22.724], [1.792, 1.478, 15.53], [1.541, 2.498, 17.426], [8.235, 1.032, 22.348], [0.04, 9.748, 19.212], [4.28, 6.279, 22.719], [8.239, 8.031, 22.35], [1.523, 8.031, 20.96], [2.985, 4.529, 22.35], [7.087, 2.784, 22.777], [6.77, 8.03, 20.962], [5.65, 2.783, 21.25], [7.089, 9.78, 22.776], [9.359, 0.838, 18.687], [7.569, 1.344, 18.136], [5.651, 9.78, 21.251], [2.461, 0.453, 17.881], [0.945, 8.25, 17.252], [0.4, 2.782, 21.247], [3.023, 6.112, 17.962], [8.237, 4.532, 22.349], [1.514, 1.031, 20.959], [9.2, 5.752, 14.818], [0.402, 6.282, 21.25], [5.376, 2.848, 19.05], [3.845, 4.989, 15.345], [4.245, 8.037, 20.769], [4.277, 2.781, 22.718], [6.646, 7.094, 13.422], [8.975, 1.29, 12.684], [3.869, 1.076, 14.966], [6.645, 2.769, 16.614], [5.053, 1.108, 16.86], [4.171, 8.018, 18.526], [9.834, 1.67, 14.758], [7.309, 0.731, 15.453], [1.967, 5.727, 15.222], [5.535, 8.638, 16.575], [8.382, 9.346, 17.817], [7.112, 0.094, 13.29], [1.842, 6.451, 12.996], [4.374, 8.92, 11.419], [5.443, 0.564, 11.621], [3.809, 5.293, 13.204]]}, "structure_after_r2SCAN": {"cell_angstrom": [10.5, 10.5, 28.0], "elements": "O Si O Si O O O Si Si Si Si O O O O O O O Si O O O O O O O O Si Si O O O Si Si Si Si O O O O O Si O Si Si O O Si O O O Si Si Si O O Si O O O O O O O O O O Si Si O O Si O O O O Hf O Hf O Hf O O O O O O O Hf O O O O Hf O Hf Hf Hf Hf Hf O O O O O O O O Hf Hf O O O O O O O O Hf Hf O O Hf O Hf O O Hf O Hf O Hf O O Hf O Hf O Hf Hf O Hf O O Ca O Ca Ca O Ca Ca O O O O Ca Ca Ca O O", "tags": "1110001101110111100011001101110100101100111100011110000000010000010000011221121111111212211212212211222212111121112221121222222221121121221211221111111111111111", "positions_angstrom": [[10.498, 7.342, 13.924], [3.942, 3.804, 12.752], [8.567, 1.288, 10.02], [8.991, 2.382, 6.324], [5.299, 9.043, 7.223], [9.316, 6.219, 5.238], [3.172, 9.418, 15.406], [1.067, 9.065, 10.888], [4.609, 7.704, 7.806], [1.352, 3.612, 11.14], [5.095, 1.992, 10.8], [1.837, 10.392, 10.309], [9.418, 9.768, 7.585], [4.492, 7.036, 14.905], [6.863, 5.643, 9.56], [0.441, 4.827, 11.825], [4.241, 5.245, 9.588], [3.86, 3.095, 8.111], [1.38, 1.75, 6.683], [6.755, 5.609, 5.23], [0.371, 2.344, 10.933], [4.866, 7.688, 9.38], [10.026, 8.776, 5.237], [5.055, 3.831, 5.971], [6.174, 2.437, 9.648], [0.19, 9.377, 12.198], [8.08, 2.36, 7.678], [5.449, 6.25, 10.08], [9.305, 5.014, 11.495], [8.622, 3.564, 11.332], [10.437, 7.407, 7.435], [3.501, 1.903, 10.351], [5.292, 5.45, 5.904], [2.692, 6.386, 6.255], [2.662, 0.913, 9.389], [8.342, 5.941, 8.863], [5.513, 6.859, 11.545], [9.448, 5.582, 9.953], [0.071, 2.704, 6.596], [8.96, 0.892, 5.619], [1.945, 4.131, 9.72], [4.584, 8.623, 15.104], [2.457, 3.295, 12.281], [9.958, 8.855, 13.582], [9.948, 10.167, 6.087], [8.339, 5.241, 7.423], [8.464, 3.611, 5.405], [7.4, 1.626, 8.954], [8.354, 8.816, 13.414], [5.215, 9.259, 13.734], [5.085, 3.321, 11.738], [4.161, 2.634, 6.589], [5.199, 0.071, 7.738], [8.218, 5.172, 5.804], [0.951, 0.298, 6.084], [2.693, 2.35, 5.917], [10.4, 7.28, 5.804], [2.547, 5.174, 7.348], [3.906, 0.121, 8.716], [10.497, 8.601, 9.744], [8.208, 7.57, 8.704], [5.4, 6.366, 7.271], [3.919, 6.022, 5.22], [6.625, 0.3, 8.445], [1.715, 1.569, 8.246], [2.26, 8.062, 11.297], [4.995, 1.237, 6.612], [9.597, 8.398, 8.435], [3.162, 4.442, 8.676], [3.12, 7.67, 7.149], [1.366, 6.71, 5.403], [9.274, 2.07, 11.273], [2.836, 2.947, 18.875], [1.891, 9.932, 22.616], [1.892, 6.434, 22.621], [8.59, 5.881, 12.624], [4.157, 4.56, 18.415], [1.89, 2.931, 22.617], [6.76, 10.421, 16.972], [5.538, 6.295, 18.847], [4.243, 1.316, 18.535], [3.162, 3.78, 16.607], [10.412, 2.833, 18.912], [0.636, 4.435, 17.17], [4.374, 3.267, 14.23], [4.296, 4.684, 20.607], [10.474, 1.169, 16.892], [9.546, 4.689, 20.606], [3.042, 8.182, 22.192], [7.933, 4.404, 17.525], [8.309, 6.652, 18.722], [9.55, 8.181, 20.608], [0.418, 6.416, 18.958], [3.039, 1.182, 22.189], [6.817, 1.184, 20.804], [1.336, 6.352, 16.88], [0.456, 9.932, 21.087], [5.707, 6.433, 21.091], [6.963, 6.11, 17.326], [9.728, 8.125, 18.404], [9.543, 1.188, 20.604], [1.571, 4.684, 20.802], [9.583, 9.936, 22.555], [9.581, 2.936, 22.557], [7.368, 6.281, 15.307], [9.584, 6.433, 22.563], [9.726, 6.496, 16.633], [5.403, 4.864, 16.667], [1.384, 10.18, 16.238], [9.613, 4.831, 18.477], [6.821, 4.685, 20.801], [9.381, 3.944, 14.771], [0.016, 9.883, 14.729], [5.435, 10.124, 18.853], [4.293, 1.183, 20.607], [7.144, 6.433, 22.62], [4.334, 9.934, 22.565], [1.831, 1.585, 15.388], [1.595, 2.635, 17.293], [8.288, 1.184, 22.189], [0.101, 9.898, 19.042], [4.334, 6.431, 22.56], [8.293, 8.183, 22.191], [1.576, 8.183, 20.801], [3.039, 4.681, 22.191], [7.14, 2.935, 22.618], [6.824, 8.182, 20.803], [5.703, 2.935, 21.091], [7.142, 9.932, 22.618], [9.399, 0.986, 18.548], [7.618, 1.485, 17.967], [5.704, 9.932, 21.092], [2.532, 0.588, 17.735], [0.996, 8.366, 17.121], [0.454, 2.934, 21.088], [3.108, 6.25, 17.757], [8.291, 4.684, 22.19], [1.568, 1.183, 20.8], [9.218, 5.82, 14.735], [0.456, 6.434, 21.091], [5.436, 2.999, 18.882], [3.885, 5.109, 15.231], [4.298, 8.189, 20.61], [4.33, 2.933, 22.559], [6.689, 7.202, 13.362], [9.017, 1.313, 12.633], [3.902, 1.169, 14.839], [6.722, 2.908, 16.423], [5.112, 1.253, 16.705], [4.194, 8.175, 18.38], [9.848, 1.747, 14.687], [7.364, 0.844, 15.308], [2.004, 5.828, 15.095], [5.574, 8.764, 16.417], [8.419, 9.464, 17.665], [7.137, 0.175, 13.19], [1.845, 6.513, 12.912], [4.396, 8.953, 11.396], [5.462, 0.621, 11.549], [3.796, 5.357, 13.075]]}, "run_times": ["melt and quench of 2 cells with the learned potential PET-MAD, 64 runs (160 atoms): 2,224 to 5,007 s each on 4 vCPUs (AMD EPYC, Intel Xeon).", "r²SCAN relaxation, 128 runs (160 atoms): 94 to 841 s each on 16 vCPUs (AMD EPYC, Intel Xeon).", "HSE06 single point, 4 runs (160 atoms): 440 to 697 s each on 16 vCPUs (AMD EPYC, Intel Xeon)."]}